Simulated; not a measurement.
{"series": "Ions by the loss of X from BeX, in the gas", "what_changes": "the ligand X", "about": "These values are gathered from the members' own records, and the series may have further members that aren't given here. A pair of members is compared in the methods that have both. The methods disagree on it if two put it in opposite orders, each by more than any stated margin, and it's otherwise too close to tell if one is within that margin. Signs are counted likewise. A percentage is null where the mean size is within the margin. Agreement between methods doesn't show that they're right.", "quantities": [{"quantity": "the threshold at 0 K of dissociative attachment, with the electron on what is lost, in eV", "methods_and_checks": ["A threshold is the least energy that an electron has to bring for the parts at rest, with no barrier or resonance calculated, and a negative one means that the step gives out energy. Single points in PySCF, in a triple-zeta basis with diffuse functions (quadruple zeta for CCSD(T)), on ωB97X-D3(BJ) structures, with a shared spin–orbit shift and, unless the value is vertical, zero-point energy. A member may never have been made. Each ion has the lowest form that any start reached. Other isomers weren't searched for, and may lie lower. Thresholds of attachment aren't checked against measurements."], "members": [{"member": "e⁻ + BeMe → Be + CH3⁻ (X = Me)", "ωB97M-V": 2.05, "PBE0-D3(BJ)": 2.45, "r²SCAN-D4": 2.51, "B2GP-PLYP-D3(BJ)": 2.28, "CCSD(T)": 2.01}, {"member": "e⁻ + BeF → Be + F⁻ (X = F)", "ωB97M-V": 2.34, "PBE0-D3(BJ)": 2.65, "r²SCAN-D4": 2.82, "B2GP-PLYP-D3(BJ)": 2.52, "CCSD(T)": 2.44}, {"member": "e⁻ + BeCl → Be + Cl⁻ (X = Cl)", "ωB97M-V": 0.27, "PBE0-D3(BJ)": 0.63, "r²SCAN-D4": 0.77, "B2GP-PLYP-D3(BJ)": 0.49, "CCSD(T)": 0.31}, {"member": "e⁻ + BeBr → Be + Br⁻ (X = Br)", "ωB97M-V": -0.21, "PBE0-D3(BJ)": 0.16, "r²SCAN-D4": 0.29, "B2GP-PLYP-D3(BJ)": 0.01, "CCSD(T)": -0.2}, {"member": "e⁻ + BeI → Be + I⁻ (X = I)", "ωB97M-V": -0.8, "PBE0-D3(BJ)": -0.38, "r²SCAN-D4": -0.27, "B2GP-PLYP-D3(BJ)": -0.53, "CCSD(T)": -0.77}, {"member": "e⁻ + Be(OH) → Be + OH⁻ (X = OH, hydroxo)", "ωB97M-V": 2.75, "PBE0-D3(BJ)": 3.09, "r²SCAN-D4": 3.21, "B2GP-PLYP-D3(BJ)": 2.92, "CCSD(T)": 2.72}], "agreement": {"margin": 0.05, "all methods": {"on_each_member's_sign": {"agree": 5, "disagree": 1}, "on_each_pair's_order": {"agree": 15, "disagree": 0}}, "PBE0-D3(BJ) against ωB97M-V": {"on_each_member's_sign": {"agree": 5, "disagree": 1}, "on_each_pair's_order": {"agree": 15, "disagree": 0}, "mean_difference": 0.367, "mean_absolute_difference_as_percent_of_the_mean_size": 26.1, "mean_absolute_difference_in_changes_between_members_as_percent_of_their_mean_size": 2.7}, "r²SCAN-D4 against ωB97M-V": {"on_each_member's_sign": {"agree": 5, "disagree": 1}, "on_each_pair's_order": {"agree": 15, "disagree": 0}, "mean_difference": 0.488, "mean_absolute_difference_as_percent_of_the_mean_size": 34.8, "mean_absolute_difference_in_changes_between_members_as_percent_of_their_mean_size": 1.8}, "B2GP-PLYP-D3(BJ) against ωB97M-V": {"on_each_member's_sign": {"agree": 5, "disagree": 0, "too_close_to_tell": 1}, "on_each_pair's_order": {"agree": 15, "disagree": 0}, "mean_difference": 0.215, "mean_absolute_difference_as_percent_of_the_mean_size": 15.3, "mean_absolute_difference_in_changes_between_members_as_percent_of_their_mean_size": 2.4}, "CCSD(T) against ωB97M-V": {"on_each_member's_sign": {"agree": 6, "disagree": 0}, "on_each_pair's_order": {"agree": 15, "disagree": 0}, "mean_difference": 0.0183, "mean_absolute_difference_as_percent_of_the_mean_size": 3.0, "mean_absolute_difference_in_changes_between_members_as_percent_of_their_mean_size": 3.4}}}, {"quantity": "the threshold at 0 K of dissociative ionisation, in eV", "methods_and_checks": ["A threshold is the least energy that an electron has to bring for the parts at rest, with no barrier or resonance calculated, and a negative one means that the step gives out energy. Single points in PySCF, in a triple-zeta basis with diffuse functions (quadruple zeta for CCSD(T)), on ωB97X-D3(BJ) structures, with a shared spin–orbit shift and, unless the value is vertical, zero-point energy. A member may never have been made. Each ion has the lowest form that any start reached. Other isomers weren't searched for, and may lie lower. The check that follows covers only the members that are marked as within it. On 16 measured thresholds of dissociative ionisation (of halomethanes, three hydrides and three carbonyls), ωB97M-V is off by a mean of 0.25 eV (2.1%), which passes the limit of 3% that was set beforehand, as do its trends."], "members": [{"member": "e⁻ + BeMe → Be⁺ + CH3 + 2 e⁻ (X = Me)", "ωB97M-V": 11.13, "PBE0-D3(BJ)": 11.35, "r²SCAN-D4": 11.17, "B2GP-PLYP-D3(BJ)": 11.2, "CCSD(T)": 11.36}, {"member": "e⁻ + BeF → Be⁺ + F + 2 e⁻ (X = F)", "note": "ωB97M-V is 0.37 eV from CCSD(T) for this value, so the main value is unsure.", "ωB97M-V": 14.71, "PBE0-D3(BJ)": 14.84, "r²SCAN-D4": 14.9, "B2GP-PLYP-D3(BJ)": 14.84, "CCSD(T)": 15.08}, {"member": "e⁻ + BeCl → Be⁺ + Cl + 2 e⁻ (X = Cl)", "ωB97M-V": 12.89, "PBE0-D3(BJ)": 13.12, "r²SCAN-D4": 13.13, "B2GP-PLYP-D3(BJ)": 12.96, "CCSD(T)": 13.14}, {"member": "e⁻ + BeBr → Be⁺ + Br + 2 e⁻ (X = Br)", "ωB97M-V": 12.05, "PBE0-D3(BJ)": 12.4, "r²SCAN-D4": 12.41, "B2GP-PLYP-D3(BJ)": 12.21, "CCSD(T)": 12.36}, {"member": "e⁻ + BeI → Be⁺ + I + 2 e⁻ (X = I)", "ωB97M-V": 11.16, "PBE0-D3(BJ)": 11.56, "r²SCAN-D4": 11.52, "B2GP-PLYP-D3(BJ)": 11.35, "CCSD(T)": 11.47}, {"member": "e⁻ + Be(OH) → Be⁺ + OH + 2 e⁻ (X = OH, hydroxo)", "ωB97M-V": 13.48, "PBE0-D3(BJ)": 13.64, "r²SCAN-D4": 13.61, "B2GP-PLYP-D3(BJ)": 13.62, "CCSD(T)": 13.79}], "agreement": {"margin": 0.05, "all methods": {"on_each_member's_sign": {"agree": 6, "disagree": 0}, "on_each_pair's_order": {"agree": 14, "disagree": 0, "too_close_to_tell": 1}}, "PBE0-D3(BJ) against ωB97M-V": {"on_each_member's_sign": {"agree": 6, "disagree": 0}, "on_each_pair's_order": {"agree": 14, "disagree": 0, "too_close_to_tell": 1}, "mean_difference": 0.248, "mean_absolute_difference_as_percent_of_the_mean_size": 2.0, "mean_absolute_difference_in_changes_between_members_as_percent_of_their_mean_size": 7.5}, "r²SCAN-D4 against ωB97M-V": {"on_each_member's_sign": {"agree": 6, "disagree": 0}, "on_each_pair's_order": {"agree": 14, "disagree": 0, "too_close_to_tell": 1}, "mean_difference": 0.22, "mean_absolute_difference_as_percent_of_the_mean_size": 1.8, "mean_absolute_difference_in_changes_between_members_as_percent_of_their_mean_size": 9.1}, "B2GP-PLYP-D3(BJ) against ωB97M-V": {"on_each_member's_sign": {"agree": 6, "disagree": 0}, "on_each_pair's_order": {"agree": 14, "disagree": 0, "too_close_to_tell": 1}, "mean_difference": 0.127, "mean_absolute_difference_as_percent_of_the_mean_size": 1.0, "mean_absolute_difference_in_changes_between_members_as_percent_of_their_mean_size": 3.4}, "CCSD(T) against ωB97M-V": {"on_each_member's_sign": {"agree": 6, "disagree": 0}, "on_each_pair's_order": {"agree": 14, "disagree": 0, "too_close_to_tell": 1}, "mean_difference": 0.297, "mean_absolute_difference_as_percent_of_the_mean_size": 2.4, "mean_absolute_difference_in_changes_between_members_as_percent_of_their_mean_size": 3.4}}}]}